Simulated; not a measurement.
{"series": "CH3CH(CH2)CH3* (CH3CH(CH2)CH3 is isobutyl, C4H9), on the clean faces of conductors", "what_changes": "the face", "about": "These values are gathered from the members' own records, and the series may have further members that aren't given here. A pair of members is compared in the methods that have both. The methods disagree on it if two put it in opposite orders, each by more than any stated margin, and it's otherwise too close to tell if one is within that margin. Signs are counted likewise. A percentage is null where the mean size is within the margin. Agreement between methods doesn't show that they're right.", "quantities": [{"quantity": "the energy of 4 CH4(g) → CH3CH(CH2)CH3* + 3.5 H2(g), in eV", "methods_and_checks": ["Plane-wave PAW DFT. rev-vdW-DF2 made the structures and vibrations, from starts that learned potentials proposed, and r²SCAN+rVV10, optB88-vdW and RPBE are single points on those structures. optB88-vdW is close kin to rev-vdW-DF2, so their agreement shows little, and RPBE has no dispersion, so it binds large fragments too weakly. A star marks what is adsorbed. Each fragment is alone in its cell on a clean face, where a film that grows is crowded and rough. Energies are electronic, with no zero-point energy unless they say so. Against 9 binding energies of H, O and small molecules on Ru, Rh and Ir, derived from measurements, the mean absolute error was 0.33 eV (29% of the mean size) in rev-vdW-DF2, 0.49 (43%) in r²SCAN+rVV10, 0.33 (29%) in optB88-vdW and 0.29 (25%) in RPBE. In rev-vdW-DF2, all of them were too strong. RPBE's error is mostly that of NH₃ and two alkanes, which it binds too weakly or not at all. In rev-vdW-DF2, 7 differences between them of over 0.2 eV (0.61 on average) were 25% off, and 100% had the right sign. So rev-vdW-DF2 missed our pass mark (0.2 eV and 25%, with differences under 50% off and 85% right in sign). Trends between faces are barely tested. No measured case had a halogen, a precursor or a large ligand, or was on Mo or a compound."], "members": [{"member": "Al₃Sc(111)", "rev-vdW-DF2": 2.04, "r²SCAN+rVV10": 2.32, "optB88-vdW": 2.01, "RPBE": 3.38}, {"member": "Al₃Ta(110)", "rev-vdW-DF2": 2.07, "r²SCAN+rVV10": 2.43, "optB88-vdW": 1.98, "RPBE": 3.12}, {"member": "Al₃Ti(110)", "rev-vdW-DF2": 2.27, "r²SCAN+rVV10": 2.62, "optB88-vdW": 2.19, "RPBE": 3.31}, {"member": "CoAl(110)", "rev-vdW-DF2": 1.97, "r²SCAN+rVV10": 2.1, "optB88-vdW": 2.03, "RPBE": 3.37}, {"member": "D0₂₃-ZrAl₃(110)", "rev-vdW-DF2": 2.01, "r²SCAN+rVV10": 2.33, "optB88-vdW": 1.93, "RPBE": 3.08}, {"member": "IrAl(110)", "rev-vdW-DF2": 2.08, "r²SCAN+rVV10": 2.3, "optB88-vdW": 2.08, "RPBE": 3.38}, {"member": "NiAl(100)", "rev-vdW-DF2": 1.48, "r²SCAN+rVV10": 1.72, "optB88-vdW": 1.4, "RPBE": 2.66}, {"member": "NiAl(110)", "rev-vdW-DF2": 2.56, "r²SCAN+rVV10": 2.78, "optB88-vdW": 2.52, "RPBE": 3.83}, {"member": "Ni₂Al₃(10-11)", "rev-vdW-DF2": 1.55, "r²SCAN+rVV10": 1.81, "optB88-vdW": 1.47, "RPBE": 2.69}, {"member": "RhAl(110)", "rev-vdW-DF2": 2.28, "r²SCAN+rVV10": 2.52, "optB88-vdW": 2.26, "RPBE": 3.58}, {"member": "RuAl(100)", "rev-vdW-DF2": 1.83, "r²SCAN+rVV10": 2.22, "optB88-vdW": 1.73, "RPBE": 2.91}, {"member": "RuAl(110)", "rev-vdW-DF2": 1.79, "r²SCAN+rVV10": 1.9, "optB88-vdW": 1.89, "RPBE": 3.3}, {"member": "γ-TiAl(110)", "rev-vdW-DF2": 2.36, "r²SCAN+rVV10": 2.71, "optB88-vdW": 2.27, "RPBE": 3.35}, {"member": "η₂-CuAl(001)", "rev-vdW-DF2": 1.69, "r²SCAN+rVV10": 2.0, "optB88-vdW": 1.58, "RPBE": 2.86}, {"member": "θ-CuAl₂(001)", "rev-vdW-DF2": 1.97, "r²SCAN+rVV10": 2.29, "optB88-vdW": 1.87, "RPBE": 2.99}, {"member": "θ-CuAl₂(101)", "rev-vdW-DF2": 2.03, "r²SCAN+rVV10": 2.2, "optB88-vdW": 1.95, "RPBE": 3.09}], "agreement": {"margin": 0.05, "all methods but RPBE": {"on_each_member's_sign": {"agree": 16, "disagree": 0}, "on_each_pair's_order": {"agree": 92, "disagree": 9, "too_close_to_tell": 19}}, "all methods": {"on_each_member's_sign": {"agree": 16, "disagree": 0}, "on_each_pair's_order": {"agree": 79, "disagree": 19, "too_close_to_tell": 22}}, "r²SCAN+rVV10 against rev-vdW-DF2": {"on_each_member's_sign": {"agree": 16, "disagree": 0}, "on_each_pair's_order": {"agree": 100, "disagree": 3, "too_close_to_tell": 17}, "mean_difference": 0.267, "mean_absolute_difference_as_percent_of_the_mean_size": 13.4, "mean_absolute_difference_in_changes_between_members_as_percent_of_their_mean_size": 29.2}, "optB88-vdW against rev-vdW-DF2": {"on_each_member's_sign": {"agree": 16, "disagree": 0}, "on_each_pair's_order": {"agree": 99, "disagree": 1, "too_close_to_tell": 20}, "mean_difference": -0.0513, "mean_absolute_difference_as_percent_of_the_mean_size": 3.6, "mean_absolute_difference_in_changes_between_members_as_percent_of_their_mean_size": 18.9}, "RPBE against rev-vdW-DF2": {"on_each_member's_sign": {"agree": 16, "disagree": 0}, "on_each_pair's_order": {"agree": 86, "disagree": 10, "too_close_to_tell": 24}, "mean_difference": 1.18, "mean_absolute_difference_as_percent_of_the_mean_size": 59.2, "mean_absolute_difference_in_changes_between_members_as_percent_of_their_mean_size": 53.2}}}]}